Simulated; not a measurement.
{"formula": "VB2", "space_group": "P6/mmm", "property": "the elastic constants, and the bulk, shear and Young's moduli", "method": {"name": "small strains, starting from the crystal as relaxed in r²SCAN+D4", "program": "our DFT code", "run_in": "r²SCAN+D4", "as_run": ["Our DFT code strained the relaxed crystal, in r²SCAN+D4."], "in_general": "The cell is strained slightly along each independent direction, its atoms are relaxed, and the elastic constants are read from the stresses, in the ground state's own method and magnetic order. The moduli are Hill's means for a dense polycrystal at 0 K. They say how a perfect crystal gives at first, and nothing of when it yields or breaks. Our DFT code, VASP or ABINIT gives the forces and stresses, and our own scripts fit the constants to them. Outside our DFT code they also relax the atoms, and they correct VASP's stress for its cutoff."}, "notes": ["Our DFT code strained the relaxed crystal, in r²SCAN+D4."], "structure": {"cell": {"a": 2.977, "c": 2.996}, "sites": [["V", "1a", 0, 0, 0], ["B", "2d", "1/3", "2/3", 0.5]], "relaxed_in": "r²SCAN+D4", "starting_structure": "a measured one from the Crystallography Open Database"}, "values": {"bulk_modulus_in_GPa": 303, "shear_modulus_in_GPa": 265, "Young's_modulus_in_GPa": 615}, "notes_on_the_results": {"notes": ["Elastic constants in GPa (atoms relaxed under strains of about 2%, x along a and y in the plane of a and b): C₁₁ = 736, C₁₂ = 124, C₁₃ = 126, C₃₃ = 529, C₄₄ = 245.", "A polycrystal, by Hill's mean: bulk modulus 303 GPa, shear modulus 265 GPa, Young's modulus 615 GPa, Poisson's ratio 0.16.", "A scan of these strained cells with the program dftd4 found no sharp step in D4."]}, "run_times": {"this_calculation": ["Our DFT code, r²SCAN+D4 relaxation in a fixed cell for the elastic constants, 5 runs (3 atoms, 25×25×25 k-mesh): from 4 s (1 step) to 39 s (3 steps) on 16 vCPUs, summing to 97 s.", "dftd4, D4 dispersion coefficients under strain (3 atoms): 1 s on 4 vCPUs (AMD EPYC).", "Together these used 26 vCPU-minutes."]}}